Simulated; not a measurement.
{"formula": "Cm6HfO12", "space_group": "R-3", "property": "lattice thermal conductivity", "of": {"temperature_K": 300}, "method": {"name": "the phonons' Boltzmann equation with three-phonon, four-phonon and isotope scattering but none by electrons or spins, and wave-like tunnelling between branches, on forces from r²SCAN", "program": "The DFT code, phono3py 4.13 and FourPhonon 1.3, with our own scripts for the force constants", "known_error": "In our test on six metals, against the lattice's part in published calculations that have the electrons' scattering, three came within 15% and three were about 2 to 4 times too high, and four carbides and nitrides that we checked for their high values were 4 to 9 times too high."}, "notes": ["The crystal is taken as perfectly ordered, and any mixing of its elements on one kind of site, as in a solid solution, would usually lower the conductivity, and greatly if their masses differ widely.", "The conductivity is a mean over directions, for the perfect lattice as it is at 0 K, whether or not that survives to this temperature.", "The force constants were fitted to the forces in 72 randomly displaced supercells, without the long-range forces of Born charges, which need a gap.", "The forces are those of the ferromagnetic state that was calculated, at 0 K. Heat that the spins carry is left out, and so is their scattering of phonons. That scattering would lower the lattice's part, above all where the spins are disordered.", "In r²SCAN the crystal has no gap, or one of under 0.1 eV. Heat that electrons carry, which is most of a good metal's, is left out, and so is their scattering of phonons. In our test, InAs, InSb and black phosphorus, whose calculated gaps are under 0.1 eV, came within 13% of their measured conductivities. Cu, TiC and θ-TaN came within 15% of the lattice's part in published calculations that have that scattering, but W was 4 times as high. Al was about 2 to 3.5 times as high as published even without it. TiN, HfN, TaC and NbC, which were checked for their high values, were 4 to 9 times as high as published lattice parts.", "The strongest bonds set the cubic forces' share, which says little of a loosely held atom.", "The carriers' medians are weighted by the heat that each mode carries, and that of the free path needn't be the product of the other two. These medians follow whichever modes still carry the heat, so more scattering can raise them.", "Branches are counted from the lowest at each wavevector.", "The phonons' mesh has 375 wavevectors, and a listed mode's share of the heat is that of all its equivalent wavevectors together. The modes nearest Γ also stand for the longer waves that the mesh misses, so their shares, and those of the lowest frequencies, depend on the mesh.", "Tunnelling between branches is in the conductivity, and is left out of the shares of the heat and of the medians.", "The heat capacity and the diffusivity too are the vibrations' alone.", "The supercells' electrons are smeared by 0.2 eV, which weakens any anomaly that comes from the Fermi surface.", "Cm is taken as one isotope, and the defects that radioactive decay leaves in a real crystal, which lower its conductivity, are left out.", "Wavevectors q are in the reciprocal axes of the conventional cell.", "The vibrations are calculated without spin–orbit coupling, which can shift them with such heavy atoms.", "We haven't tested the vibrations of any compound of Np, Pu, Am or Cm against measurement.", "The remaining notes are on the crystal's structure and ground state.", "Nearly all the compounds of Cm from which the hull is built are copies of like elements' compounds, so a missing competing phase is likelier than usual.", "A partly filled 5f shell has several states in r²SCAN, and a calculation can end in one that is up to 0.1 eV per atom above the lowest, with another gap and another ranking of the magnetic orders.", "The ground state's moments on curium are the spins alone, without the orbital moments that spin–orbit coupling brings. The real moments on curium, and their order, may be quite different, or they may vanish.", "r²SCAN can choose the wrong magnetic order in a metal."], "caution": "Some of these results are doubtful; see the notes after them.", "values": {"conductivity_W_per_m_K": 5.5, "conductivity_by_axis_W_per_m_K": {"a": 5.5, "b": 5.5, "c": 5.7}, "isotopically_pure_conductivity_W_per_m_K": 5.5, "conductivity_in_100_nm_grains_W_per_m_K": 3.2, "conductivity_by_axis_within_one_100_nm_grain_W_per_m_K": {"a": 3.2, "b": 3.2, "c": 3.4}, "frequency_below_which_heat_is_carried_in_100_nm_grains_cm-1": {"50%": 55, "90%": 127}, "percent_of_heat_by_the_lowest_three_branches_in_100_nm_grains": 67, "lattice_thermal_diffusivity_mm2_per_s": 2.3, "isochoric_heat_capacity_MJ_per_m3_K": 2.41, "heat_carriers": {"median_free_path_nm": 76, "median_speed_km_per_s": 2.3, "median_lifetime_ps": 28, "percent_of_heat_capacity_that_carries_half_the_heat": 0.52}, "frequency_below_which_heat_is_carried_cm-1": {"50%": 41, "90%": 104}, "percent_of_heat_by_frequency_cm-1": {"0 to 20": 16, "20 to 40": 33, "40 to 60": 23, "60 to 80": 12, "80 to 100": 5, "100 to 120": 5, "120 to 140": 2, "over 140": 4}, "percent_of_heat_by_branch": {"1": 23, "2": 32, "3": 25, "4": 2, "5": 1, "6": 1, "7 to 57": 15}, "modes_that_carry_the_most_heat": [{"branch": 2, "at": "q = (1/5, 0, 0)", "equivalent_wavevectors": 6, "frequency_cm-1": 19, "speed_km_per_s": 2.4, "lifetime_ps": 200, "percent_of_heat": 9.8}, {"branch": 3, "at": "q = (1/5, 0, 0)", "equivalent_wavevectors": 6, "frequency_cm-1": 36, "speed_km_per_s": 4.6, "lifetime_ps": 38, "percent_of_heat": 6.7}, {"branch": 3, "at": "q = (0, 1/5, 1/5)", "equivalent_wavevectors": 6, "frequency_cm-1": 48, "speed_km_per_s": 4.3, "lifetime_ps": 34, "percent_of_heat": 4.6}, {"branch": 3, "at": "q = (0, 0, 1/5)", "equivalent_wavevectors": 2, "frequency_cm-1": 34, "speed_km_per_s": 4.7, "lifetime_ps": 55, "percent_of_heat": 3.4}, {"branch": 1, "at": "q = (1/5, 0, 1/5)", "equivalent_wavevectors": 6, "frequency_cm-1": 25, "speed_km_per_s": 2.3, "lifetime_ps": 87, "percent_of_heat": 3.3}, {"branch": 3, "at": "q = (1/5, 0, 1/5)", "equivalent_wavevectors": 6, "frequency_cm-1": 47, "speed_km_per_s": 4.3, "lifetime_ps": 25, "percent_of_heat": 3.3}, {"branch": 1, "at": "q = (1/5, 0, 0)", "equivalent_wavevectors": 6, "frequency_cm-1": 18, "speed_km_per_s": 2.3, "lifetime_ps": 56, "percent_of_heat": 2.6}, {"branch": 2, "at": "q = (0, 1/5, 1/5)", "equivalent_wavevectors": 6, "frequency_cm-1": 27, "speed_km_per_s": 2.5, "lifetime_ps": 45, "percent_of_heat": 2.1}], "heat_capacity_weighted_anharmonic_linewidth_percent_of_frequency": 2.2, "cubic_forces_at_classical_thermal_displacements_percent_of_harmonic": 16, "four_phonon_percent_of_heat_carrying_phonons_scattering": 4, "tunnelling_percent_of_conductivity": 7}, "structure": {"cell": {"a": 10.041, "c": 9.568}, "sites": [["Cm", "18f", 0.0497, 0.2597, 0.6544], ["Hf", "3a", 0, 0, 0], ["O", "18f", 0.0355, 0.2226, 0.3998], ["O", "18f", 0.0393, 0.1986, 0.8915]], "relaxed_in": "r²SCAN", "starting_structure": "a guess, made by putting other elements into another crystal's structure, with its cell estimated from like compounds, by learned potentials and a fit to DFT's volumes"}, "ground_state": {"method": "r²SCAN", "program": "dft", "energy_above_hull_meV_per_atom": 0, "magnetic_order": "ferromagnetic"}, "notes_on_the_results": {"notes": ["Its phonons live so long that scattering by electrons, which is left out, may well dominate. So the conductivity may be several times too high, and fall too fast with temperature.", "The conductivity would be 4% higher without four-phonon scattering, and 1% higher in the relaxation-time approximation.", "Our own correction for the longest sound waves, which phono3py's mesh samples poorly, gives 17% of the conductivity.", "The grains' walls are taken to scatter every phonon. The conductivity in grains includes 0.40 W/(m K) of tunnelling, which was calculated again with the walls' scattering added to the modes' widths. The values by axis within one grain include tunnelling.", "Tunnelling isn't calculated again for the mean values without four-phonon scattering and with one isotope of each element, but is held at 0.40 W/(m K).", "By the fitted force constants, the lowest optical mode at Γ is 81 cm⁻¹, moving the atoms mostly perpendicular to c, with 97% of its kinetic energy on Cm; and the lowest mode of the waves that double the cell, at q = (1/2, 0, 1/2), is 55 cm⁻¹, moving the atoms mostly perpendicular to c, with 79% of its kinetic energy on Cm and 15% on Hf. A mode can be low because its atoms are heavy, so these shares needn't show which atom is held most loosely.", "A separate calculation of its harmonic spectrum, by frozen waves, found no imaginary mode at its own wavevectors.", "The remaining notes are on the crystal's structure and ground state.", "r²SCAN puts the filled 5f levels of curium too high and the empty ones too low, which can close a gap, and then makes its magnetic order unreliable. Such salts are usually insulators, so the real crystal may well have a gap.", "Spin–orbit coupling takes the ground state's density of states at the Fermi level from 0.35 to 0.47 per eV per atom."]}, "run_times": {"this_property": ["Drawing of randomly displaced supercells: 2 s on 4 vCPUs (AMD EPYC).", "r²SCAN single point, 78 runs (spin-polarised): from 1.9 min (57 atoms, 18 k-points) to 1.9 h (95 atoms, 36 k-points) on 16 vCPUs, summing to 25 h.", "phono3py and FourPhonon, phonon Boltzmann transport with three-phonon scattering and randomly sampled four-phonon processes, after a fit of force constants to given forces (19 atoms, 375 three-phonon q-points): 3.1 min on 16 vCPUs (AMD EPYC).", "Together these used 406 vCPU-hours."]}}